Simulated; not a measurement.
{"formula": "Pr2Mn3Sb4S12", "space_group": "P-1", "property": "band gap", "method": {"name": "HSE06, without phonons or spin–orbit coupling, but for the values that name the coupling", "program": "our DFT code", "known_error": "In our tests on eight chalcogenides of divalent manganese, HSE06 missed the measured gap by 0.3 eV on average, and was about 1 eV too narrow in the one oxide."}, "notes": ["Whether the gap is direct is judged in the zone of the magnetic cell, which is twice as large as the crystal's primitive cell and folds its bands.", "Real 4f levels can lie within the gap, and absorb light below it.", "That is with the moments along c, and is only an estimate, since a magnet's band edges may be other states in the two methods.", "The remaining notes are on the crystal's structure and ground state.", "Pr is calculated as trivalent, with its 4f electrons held in the core, so their moment and levels are left out. Its PAW file is pslibrary's, regenerated with an added f projector that was set by agreement with VASP.", "The ground state's values with spin–orbit coupling are our DFT code's without it, plus the changes that VASP finds in r²SCAN, since our DFT code can't add it with our PAW files that hold 4f electrons in the core.", "r²SCAN can choose the wrong magnetic order, or give one to a crystal that really has none."], "structure": {"cell": {"a": 3.925, "b": 10.238, "c": 12.189, "alpha": 93.56, "beta": 98.19, "gamma": 100.91}, "sites": [["Pr", "2i", 0.1187, 0.3441, 0.861], ["Mn", "1a", 0, 0, 0], ["Mn", "2i", 0.2297, 0.9952, 0.3831], ["Sb", "2i", 0.2702, 0.7378, 0.8199], ["Sb", "2i", 0.4735, 0.6653, 0.4494], ["S", "2i", 0.0953, 0.4722, 0.6493], ["S", "2i", 0.136, 0.0842, 0.1967], ["S", "2i", 0.1847, 0.8629, 0.5442], ["S", "2i", 0.2633, 0.439, 0.1038], ["S", "2i", 0.4139, 0.8223, 0.0224], ["S", "2i", 0.4864, 0.195, 0.709]], "relaxed_in": "r²SCAN", "starting_structure": "a measured one from the Crystallography Open Database"}, "values": {"band_gap_eV": 1.77, "gap_type": "indirect", "least_direct_gap_eV": 2.02, "band_gap_with_spin_orbit_eV": 1.75}, "ground_state": {"method": "r²SCAN", "program": "our DFT code", "energy_above_hull_meV_per_atom": 9, "band_gap_eV": 1.23, "band_gap_with_spin_orbit_eV": 1.21, "magnetic_order_without_4f_moments": "antiferromagnetic"}, "notes_on_the_results": {"notes": ["The gap with spin–orbit coupling is HSE06's, less the 0.02 eV that the coupling takes from the gap in VASP's r²SCAN on this structure.", "The remaining notes are on the crystal's structure and ground state.", "The crystal's relaxation began in space group C2/m with 21 atoms in the primitive cell, and didn't keep that symmetry."]}, "run_times": {"this_property": ["Our DFT code, HSE06 single point with band energies (42 atoms, 6 k-points, bands at 9 k-points, spin-polarised): 22 min on 32 vCPUs (AMD EPYC)."]}}